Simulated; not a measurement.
{"formula": "CaB6", "space_group": "Pm-3m", "property": "relaxed structure and ground state", "method": {"name": "LAK", "program": "VASP 6.6.1", "in_general": "The crystal is relaxed with density functional theory in VASP, a plane-wave PAW code, using LAK, a meta-GGA functional, with spin. DFT starts from a learned potential's guess (PET-MAD or PET-OMat) where that lies near the starting structure, and from the starting structure too where the guess goes far. A few collinear magnetic orders are tried wherever a moment survives, and the relaxation keeps the starting symmetry unless such an order lowers it. All this is at 0 K, for perfectly ordered crystals, without zero-point energy, spin–orbit coupling, a Hubbard U or long-range dispersion forces. VASP gives the energies, forces and stresses, and our own optimiser moves the atoms and the cell, with the stress corrected for the finite cutoff."}, "structure": {"cell": {"a": 4.148}, "sites": [["Ca", "1a", 0, 0, 0], ["B", "6f", 0.2022, 0.5, 0.5]], "relaxed_in": "LAK", "starting_structure": "a measured one from the Crystallography Open Database", "before_relaxation": {"space_group": "Pm-3m", "cell": {"a": 4.15}, "sites": [["Ca", "1a", 0, 0, 0], ["B", "6f", 0.2, 0.5, 0.5]]}}, "values": {"volume_Å3_per_atom": 10.19, "density_g_per_cm3": 2.44, "formation_energy_eV_per_atom": -0.467, "band_gap_eV": 0.17, "least_direct_gap_eV": 0.17, "magnetic_order": "none"}, "measured": ["Measured at an unlisted temperature: a = 4.150 Å (Zeitschrift für Physikalische Chemie, Abteilung B: Chemie der Elementarprozesse, Aufbau der Materie 19, 314, 1932; COD 1010302). Cells that old were often given in kX units, and so may be 0.2% too short. The relaxed volume is 0.1% smaller. In the measured cell, the relaxed fractional coordinates put every atom within 0.01 Å of its measured place."], "notes_on_the_results": {"notes": ["Relaxed CaB₆: space group Pm-3m, 7 atoms in the primitive cell, 10.19 Å³ per atom, 2.44 g/cm³", "Neighbours: Ca has 24 B at 3.05 Å. B has 5 B (1 at 1.68 and 4 at 1.75 Å) and 4 Ca at 3.05 Å.", "Formation energy: −0.467 eV per atom, from fcc Ca (space group Fm-3m) and α-rhombohedral B (space group R-3m).", "Magnetism: no moments survive from a start with parallel spins.", "Band gap (LAK): 0.17 eV, direct, at X."]}, "run_times": {"this_calculation": ["VASP, LAK single point (7 atoms, 5×5×5 k-mesh, spin-polarised, light settings): 21 s on 4 vCPUs (Intel Xeon).", "The learned potential PET-OMat, finite-difference Hessian to precondition DFT's relaxation, 3 runs (7 atoms): 9 to 11 s each on 4 vCPUs (Intel Xeon), summing to 30 s.", "VASP, LAK relaxation, 3 runs (7 atoms, 3 steps): from 40 s to 79 s (both of those: 128 k-points) on 4 vCPUs, summing to 2.8 min.", "VASP, LAK single point with band energies (7 atoms, 7×7×7 k-mesh, bands at 90 k-points): 1.9 min on 4 vCPUs (AMD EPYC).", "Together these used 22 vCPU-minutes."]}}